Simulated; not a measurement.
{"material": "amorphous Zn₅₉Ga₂₇In₁₄ oxide", "family": "amorphous oxide semiconductors", "design": {"base": "Zn", "second": "Ga", "second_percent": 27, "third": "In", "third_percent": 14, "fourth": null, "fourth_percent": 0}, "nominal_atomic_percent": {"Ga": 12.24, "In": 6.35, "O": 54.65, "Zn": 26.76}, "method": "One cell of this glass, which learned potentials quenched from the melt and DFT then relaxed. One cell's values scatter about the glass's. Springs kept the hot anions from pairing. So fast a quench leaves more disorder than a real glass has, and the composition may really crystallise or unmix. VASP then calculated the cells in r²SCAN+rVV10 at one k-point, without spin. A cell counts as relaxed if no force is over 0.15 eV/Å. A learned potential proposes how the ions follow a strain or a field, and directions in which it slides are pinned. That can leave one cell's modulus a fifth too high. The moduli are Voigt's averages, an upper bound. Neighbours are counted within 1.32 times the cation's usual distance to its three nearest anions, and their means are over the cations. The mean bond length averages each kind of bond's median. The formation energy is from the elements' crystals and molecules, whose runs had their own cutoff and k-meshes, with no correction. The electrons' responses are plain r²SCAN's. ε∞ is from our DFT code, by perturbation theory on a 3×3×3 mesh, with the cells as VASP had relaxed them. The ions' part of κ is VASP's, with Born charges from a finite field at one k-point. The spectrum is VASP's, of independent electrons on a 3×3×3 mesh, with the empty bands raised by HSE06's shift. Tauc's line is fitted where α is 30,000 to 200,000 per cm, and no gap is given where it ends well below the cells' lowest transitions. The index is at 633 nm, from our DFT code's ε∞, with that spectrum's dispersion.", "check_against_measurements": {"summary": "Against measurements on dense films and bulk glasses of oxides and oxynitrides, this method's mean error, and its root-mean-square error in a change, were: density 1% low and 5% (45 cases); Young's modulus 18% low and 21% (29 cases); index 1% high and 3% (34 cases); dielectric constant κ 3% low and 37% (76 cases); Tauc gap 13% low and 23% (31 cases, and 1 with no value). Over amorphous materials of all sorts, they were 1% high and 2% for 50 bond lengths, and 1% high and 13% for 53 coordination numbers. No formation energy or thermal conductivity was compared. Those cases had ε∞ from VASP's finite field at one k-point, so the index and κ with our DFT code's ε∞ haven't been compared with measurements.", "properties": {"density": {"bar": "met", "least_change_taken_as_resolved": "12%"}, "Young's modulus": {"bar": "missed, with an error in a change of 21% (23% among films), against a bar of 11% and 64% for predicting no change", "least_change_taken_as_resolved": "26%"}, "refractive index": {"bar": "missed, with an error in a change of 4.1% among films, against a bar of 3.5% and 19% for predicting no change", "least_change_taken_as_resolved": "7%"}, "dielectric constant κ": {"bar": "missed, with an error in a change of 37% (45% among films), against a bar of 15% and 90% for predicting no change", "least_change_taken_as_resolved": "57%"}, "mean bond length": {"bar": "missed, with an error in a change of 2.7% among films, against a bar of 2% and 22% for predicting no change", "least_change_taken_as_resolved": "4%"}, "mean coordination number": {"bar": "missed, with an error in a change of 13% (15% among films), against a bar of 10% and 69% for predicting no change", "least_change_taken_as_resolved": "17%"}}}, "atoms_in_the_cell": {"Ga": 12, "In": 6, "O": 53, "Zn": 26}, "density_g_per_cm3": 5.668, "youngs_modulus_gpa": 90.579, "mean_coordination": 4.455, "mean_bond_length_angstrom": 1.977, "formation_energy_ev_per_atom": -1.704, "static_dielectric_constant": 13.989, "refractive_index": 2.078, "bulk_modulus_gpa": 96.888, "shear_modulus_gpa": 33.693, "electronic_dielectric_constant": 4.098, "hse06_gap_between_levels_at_gamma_ev": 2.562, "failures": [], "structure_from_the_learned_potential": {"cubic_cell_side_angstrom": 10.684, "positions_angstrom": {"Ga": [[5.364, 0.115, 2.494], [1.149, 2.607, 1.741], [5.525, 2.755, 6.924], [10.354, 3.06, 8.924], [0.839, 3.98, 4.299], [9.426, 1.395, 4.613], [3.962, 6.902, 0.138], [2.373, 3.693, 7.034], [4.652, 7.531, 5.676], [4.124, 10.642, 5.741], [0.163, 0.001, 0.113], [5.757, 7.992, 2.408]], "In": [[7.644, 9.237, 10.527], [6.581, 5.247, 4.728], [7.521, 6.837, 7.555], [8.385, 3.207, 1.92], [6.423, 4.308, 9.878], [9.986, 9.401, 2.766]], "O": [[1.133, 2.623, 7.768], [8.943, 7.843, 3.649], [0.018, 10.519, 7.353], [5.998, 7.211, 4.135], [2.162, 6.393, 0.239], [3.177, 0.977, 9.874], [0.884, 9.264, 9.756], [7.036, 7.657, 1.091], [4.981, 1.051, 4.254], [1.181, 8.715, 2.223], [1.542, 4.816, 5.84], [8.152, 0.724, 5.837], [6.782, 3.36, 5.724], [4.715, 4.461, 3.806], [8.911, 2.759, 7.863], [5.393, 3.416, 0.781], [10.035, 3.106, 4.989], [2.963, 10.485, 7.33], [3.802, 0.996, 1.884], [7.631, 10.627, 8.837], [7.459, 4.993, 2.677], [6.741, 9.688, 3.051], [4.554, 6.5, 1.86], [7.975, 8.514, 6.391], [2.258, 3.529, 0.687], [7.882, 5.32, 8.859], [0.9, 0.801, 1.626], [3.836, 8.583, 10.068], [9.328, 9.951, 0.886], [5.448, 0.845, 6.917], [3.819, 2.888, 6.187], [3.179, 7.234, 4.566], [5.667, 6.183, 6.591], [6.061, 0.042, 0.515], [3.141, 4.552, 8.426], [1.4, 5.408, 3.25], [9.977, 6.685, 0.92], [10.59, 1.38, 9.684], [8.798, 7.904, 9.06], [2.607, 10.197, 4.659], [5.706, 2.693, 8.737], [10.565, 0.026, 4.253], [0.019, 4.672, 9.66], [0.383, 7.984, 6.321], [4.303, 9.155, 2.243], [5.194, 6.068, 9.736], [10.392, 3.673, 2.111], [7.977, 2.927, 10.639], [3.3, 7.411, 7.185], [8.121, 1.728, 3.294], [1.962, 2.596, 3.558], [8.443, 5.718, 5.856], [5.315, 9.218, 5.894]], "Zn": [[6.777, 1.573, 4.71], [4.305, 5.978, 8.049], [7.237, 8.791, 4.631], [3.97, 10.218, 0.363], [0.965, 7.906, 0.472], [0.95, 9.908, 5.765], [6.943, 10.14, 7.002], [2.227, 0.558, 3.073], [5.516, 4.779, 2.026], [4.366, 0.912, 8.49], [9.524, 7.318, 5.415], [6.941, 1.416, 10.023], [2.735, 8.626, 3.3], [0.612, 5.414, 1.526], [3.811, 2.401, 0.45], [3.276, 5.729, 3.308], [8.423, 6.683, 2.116], [9.098, 0.856, 7.701], [1.828, 6.733, 6.004], [10.269, 8.819, 8.172], [8.793, 3.872, 6.367], [1.948, 4.733, 9.87], [3.872, 2.756, 4.178], [9.36, 6.081, 9.857], [1.501, 0.823, 8.372], [2.949, 8.863, 8.415]]}}, "structure_relaxed_by_dft": {"cubic_cell_side_angstrom": 10.607, "positions_angstrom": {"Ga": [[5.39, 0.155, 2.472], [1.215, 2.568, 1.69], [5.386, 2.764, 6.912], [9.853, 3.054, 9.228], [0.749, 3.969, 4.142], [9.361, 1.34, 4.531], [3.942, 6.877, 0.093], [2.242, 3.638, 6.92], [4.618, 7.497, 5.652], [4.091, 10.606, 5.728], [0.205, 10.547, 0.073], [5.731, 7.935, 2.386]], "In": [[7.564, 9.194, 10.47], [6.532, 5.202, 4.707], [7.47, 6.785, 7.513], [8.298, 3.16, 1.897], [6.433, 4.306, 9.792], [9.947, 9.261, 2.719]], "O": [[0.987, 2.818, 7.925], [8.889, 7.772, 3.651], [0.04, 10.486, 7.269], [5.968, 7.158, 4.11], [2.165, 6.32, 0.024], [3.124, 1.018, 9.857], [0.951, 9.145, 9.611], [6.982, 7.562, 1.046], [4.98, 1.024, 4.238], [1.246, 8.682, 2.161], [1.466, 4.788, 5.711], [8.112, 0.664, 5.772], [6.681, 3.35, 5.732], [4.678, 4.414, 3.768], [8.704, 2.729, 7.842], [5.602, 3.32, 0.841], [9.94, 3.048, 4.955], [2.894, 10.477, 7.299], [3.804, 1.068, 1.927], [7.573, 10.542, 8.779], [7.43, 4.944, 2.671], [6.749, 9.594, 2.998], [4.48, 6.453, 1.835], [7.948, 8.451, 6.368], [2.341, 3.563, 0.695], [7.918, 5.276, 8.804], [0.966, 0.768, 1.541], [3.908, 8.575, 9.963], [9.295, 9.822, 0.857], [5.417, 0.854, 6.921], [3.686, 2.753, 6.114], [3.16, 7.135, 4.545], [5.635, 6.149, 6.561], [6.051, 0.119, 0.534], [3.165, 4.483, 8.253], [1.337, 5.403, 3.1], [9.934, 6.726, 0.978], [10.409, 1.315, 9.606], [8.727, 7.881, 8.998], [2.618, 10.085, 4.628], [5.623, 2.699, 8.739], [10.551, 0.012, 4.157], [10.561, 4.615, 9.908], [0.39, 7.927, 6.308], [4.29, 9.124, 2.215], [5.212, 6.016, 9.656], [10.324, 3.558, 2.147], [8.147, 2.915, 10.467], [3.257, 7.423, 7.166], [8.013, 1.67, 3.237], [1.935, 2.566, 3.516], [8.389, 5.659, 5.826], [5.302, 9.176, 5.858]], "Zn": [[6.734, 1.602, 4.735], [4.254, 5.976, 7.995], [7.215, 8.754, 4.614], [3.88, 10.175, 0.413], [1.007, 7.801, 0.456], [0.98, 9.838, 5.72], [6.878, 10.049, 6.978], [2.18, 0.514, 3.062], [5.482, 4.781, 2.002], [4.301, 0.855, 8.466], [9.48, 7.234, 5.394], [6.901, 1.443, 9.893], [2.758, 8.52, 3.281], [0.604, 5.268, 1.324], [3.907, 2.424, 0.471], [3.205, 5.642, 3.266], [8.371, 6.623, 2.13], [9.044, 0.864, 7.617], [1.827, 6.667, 5.994], [10.176, 8.77, 8.057], [8.769, 3.832, 6.347], [1.907, 4.546, 9.652], [3.841, 2.694, 4.086], [9.293, 6.157, 9.851], [1.431, 0.988, 8.283], [2.75, 8.846, 8.429]]}}, "run_times": ["r²SCAN response to a field in our DFT code, 4 runs (97 atoms): 25 to 27 s each on one H100."]}